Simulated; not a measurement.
{"formula": "Sc3CoGe2", "space_group": "Pnma", "property": "plasma frequency and Fermi velocity", "method": {"name": "r²SCAN", "program": "The DFT code and BoltzTraP2 26.3.1", "known_error": "In our tests on 28 metals, its plasma frequencies missed the measured ones by 13% in the median and were mostly too high, most of all in the magnets Fe and FeSn, at 1.7 and 2.6 times the measured."}, "notes": ["BoltzTraP2 interpolated the bands from 594 irreducible k-points. The sums over the Fermi surface are at 300 K, without spin–orbit coupling. The plasma frequency is Drude's, unscreened. All electrons are taken to have one mean free path λ, which isn't calculated. Correlations that make electrons heavier are left out.", "These are the figures of the magnetic order that is given, and can change much with that order.", "The remaining notes are on the crystal's structure and ground state.", "r²SCAN puts the magnetic metals Cr, Fe and Co too low in energy beside many of their compounds, so one that has been made can seem unstable, most of all where that element is among its competing phases.", "r²SCAN can give a metal moments that are too large, or that the real one lacks, and can choose the wrong order."], "caution": "The crystal's structure or ground state is in some doubt; see the notes after the results.", "values": {"plasma_frequency_eV": 1.29, "rms_fermi_velocity_1e5_m_per_s": 1.66, "resistivity_times_mean_free_path_1e-16_ohm_m2": 52.0, "lowest_plasma_frequency_eV": 0.9, "highest_plasma_frequency_eV": 1.65, "resistivity_times_mean_free_path_along_best_axis_1e-16_ohm_m2": 33.4, "resistivity_times_mean_free_path_along_worst_axis_1e-16_ohm_m2": 96.3, "spin_polarisation_of_current_percent": -6}, "structure": {"cell": {"a": 10.823, "b": 4.046, "c": 10.054}, "sites": [["Sc", "4c", 0.0511, 0.25, 0.1345], ["Sc", "4c", 0.231, 0.25, 0.8035], ["Sc", "4c", 0.3672, 0.25, 0.0653], ["Co", "4c", 0.1246, 0.25, 0.3816], ["Ge", "4c", 0.316, 0.25, 0.5043], ["Ge", "4c", 0.4935, 0.25, 0.8236]], "relaxed_in": "r²SCAN", "starting_structure": "a calculated one from the Alexandria database"}, "ground_state": {"method": "r²SCAN", "program": "dft", "energy_above_hull_meV_per_atom": 44, "magnetic_order": "ferrimagnetic", "kind_of_order_is_decided_in_this_method": false}, "notes_on_the_results": {"notes": ["The plasma frequency is 1.65 eV along b, 1.21 along a and 0.90 along c, with a root mean square of 1.29.", "The resistivity times λ is 33.4 × 10⁻¹⁶ Ω m² along b, 57.8 along a and 96.3 along c, with a harmonic mean of 52.0.", "The mean plasma frequency is 0.89 eV for the majority spin and 0.94 eV for the minority spin, which add in squares. In these sums the two spins have 0.18 and 0.25 states per eV and atom, with root-mean-square velocities of 1.75 and 1.58 × 10⁵ m/s. With one relaxation time, the current's spin polarisation is 6%, in favour of the minority spin.", "The remaining notes are on the crystal's structure and ground state.", "The magnetic order is undecided, since the lowest states are too close to rank with confidence."]}, "run_times": {"this_property": ["r²SCAN single point with band energies, 8 runs (24 atoms, 224 k-points, spin-polarised): from 1.8 min (bands at 99 k-points) to 4.7 min (bands at 320 k-points) on 16 vCPUs, summing to 19 min.", "BoltzTraP2, band interpolation and Boltzmann transport, 4 runs (24 atoms, 27 bands): from 4 s (99 irreducible k-points) to 8 s (594 irreducible k-points) on 4 vCPUs (AMD EPYC), summing to 23 s.", "Together these used 5.2 vCPU-hours."]}}